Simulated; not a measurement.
{"material": "amorphous Si₅₃B₄₇ oxynitride with 46% N", "family": "silicate glasses and oxynitrides", "design": {"base": "Si", "second": "B", "second_percent": 47, "third": null, "third_percent": 0, "fourth": null, "fourth_percent": 0, "nitrogen": 46}, "nominal_atomic_percent": {"B": 19.3, "N": 27.11, "O": 31.82, "Si": 21.77}, "method": "One cell of this glass, which learned potentials quenched from the melt and DFT then relaxed. One cell's values scatter about the glass's. Springs kept the hot anions from pairing. So fast a quench leaves more disorder than a real glass has, and the composition may really crystallise or unmix. VASP then calculated the cells in r²SCAN+rVV10 at one k-point, without spin. A cell counts as relaxed if no force is over 0.15 eV/Å. A learned potential proposes how the ions follow a strain or a field, and directions in which it slides are pinned. That can leave one cell's modulus a fifth too high. The moduli are Voigt's averages, an upper bound. Neighbours are counted within 1.32 times the cation's usual distance to its three nearest anions, and their means are over the cations. The mean bond length averages each kind of bond's median. The formation energy is from the elements' crystals and molecules, whose runs had their own cutoff and k-meshes, with no correction. The electrons' responses are plain r²SCAN's. The spectrum is of independent electrons on a finer mesh, with the empty bands raised by HSE06's shift. Tauc's line is fitted where α is 30,000 to 200,000 per cm, and no gap is given where it ends well below the cells' lowest transitions. The index is at 633 nm, from ε∞ in a finite field, with that spectrum's dispersion.", "check_against_measurements": {"summary": "Against measurements on dense films and bulk glasses of oxides and oxynitrides, this method's mean error, and its root-mean-square error in a change, were: density 1% low and 5% (45 cases); Young's modulus 18% low and 21% (29 cases); index 1% high and 3% (34 cases); dielectric constant κ 3% low and 37% (76 cases); Tauc gap 13% low and 23% (31 cases, and 1 with no value). Over amorphous materials of all sorts, they were 1% high and 2% for 50 bond lengths, and 1% high and 13% for 53 coordination numbers. No formation energy or thermal conductivity was compared.", "properties": {"density": {"bar": "met", "least_change_taken_as_resolved": "12%"}, "Young's modulus": {"bar": "missed, with an error in a change of 21% (23% among films), against a bar of 11% and 64% for predicting no change", "least_change_taken_as_resolved": "26%"}, "refractive index": {"bar": "missed, with an error in a change of 4.1% among films, against a bar of 3.5% and 19% for predicting no change", "least_change_taken_as_resolved": "7%"}, "dielectric constant κ": {"bar": "missed, with an error in a change of 37% (45% among films), against a bar of 15% and 90% for predicting no change", "least_change_taken_as_resolved": "57%"}, "Tauc gap": {"bar": "missed, with an error in a change of 23%, against a bar of 9% and 39% for predicting no change", "least_change_taken_as_resolved": "26%"}, "mean bond length": {"bar": "missed, with an error in a change of 2.7% among films, against a bar of 2% and 22% for predicting no change", "least_change_taken_as_resolved": "4%"}, "mean coordination number": {"bar": "missed, with an error in a change of 13% (15% among films), against a bar of 10% and 69% for predicting no change", "least_change_taken_as_resolved": "17%"}}}, "caution": "Some of these results are doubtful; see the notes after them.", "atoms_in_the_cell": {"B": 19, "N": 27, "O": 32, "Si": 22}, "density_g_per_cm3": 2.17, "youngs_modulus_gpa": 82.623, "mean_coordination": 3.439, "mean_bond_length_angstrom": 1.581, "formation_energy_ev_per_atom": -1.833, "static_dielectric_constant": 4.756, "refractive_index": 1.649, "tauc_gap_ev": 5.224, "bulk_modulus_gpa": 57.514, "shear_modulus_gpa": 32.772, "electronic_dielectric_constant": 2.666, "hse06_gap_between_levels_at_gamma_ev": 4.174, "failures": [], "structure_from_the_learned_potential": {"cubic_cell_side_angstrom": 10.953, "positions_angstrom": {"B": [[6.76, 9.343, 5.363], [3.978, 5.643, 5.816], [9.778, 7.482, 2.331], [9.627, 3.19, 2.064], [5.513, 10.694, 9.937], [3.966, 1.072, 8.448], [8.802, 1.04, 1.52], [10.059, 5.609, 1.936], [2.387, 10.23, 9.51], [0.874, 3.316, 8.628], [2.246, 1.157, 2.747], [0.441, 7.312, 8.028], [0.593, 7.424, 0.525], [1.306, 0.829, 9.035], [5.656, 4.336, 10.015], [3.531, 7.435, 2.125], [7.477, 3.71, 3.073], [2.956, 7.327, 7.01], [9.407, 7.383, 9.213]], "N": [[4.242, 4.843, 7.016], [7.885, 0.043, 1.52], [2.772, 0.591, 9.052], [9.197, 2.374, 6.236], [4.416, 3.855, 2.593], [0.946, 10.449, 9.477], [9.742, 4.939, 5.395], [0.345, 3.725, 7.293], [2.922, 6.639, 5.752], [1.892, 7.554, 7.953], [8.488, 4.404, 7.867], [9.282, 6.277, 3.024], [5.994, 5.275, 9.089], [7.58, 9.699, 4.179], [0.457, 1.88, 8.66], [8.808, 3.376, 3.292], [9.697, 1.963, 1.404], [10.545, 6.822, 1.306], [4.406, 7.478, 7.585], [1.555, 6.78, 10.668], [8.38, 6.681, 9.498], [6.855, 10.15, 9.771], [5.156, 3.453, 10.787], [6.75, 9.656, 6.852], [1.518, 4.07, 9.55], [10.559, 8.092, 8.952], [5.181, 0.343, 8.668]], "O": [[0.552, 6.853, 4.486], [9.713, 8.776, 2.726], [0.576, 8.8, 0.469], [2.152, 4.907, 3.682], [3.522, 6.111, 9.588], [4.789, 10.714, 0.123], [4.681, 5.468, 4.674], [7.259, 8.741, 1.284], [10.144, 10.561, 4.543], [6.973, 3.783, 1.801], [4.441, 2.927, 5.194], [3.909, 2.206, 7.67], [5.437, 10.17, 2.647], [3.152, 0.43, 2.034], [9.314, 9.805, 10.494], [1.499, 0.448, 3.643], [10.855, 2.38, 4.284], [5.52, 1.623, 1.798], [6.923, 6.783, 7.244], [4.262, 7.458, 1.148], [2.071, 2.5, 2.552], [7.749, 1.262, 8.049], [3.078, 9.083, 9.824], [10.277, 4.334, 1.584], [6.366, 3.073, 6.938], [10.693, 6.323, 7.407], [0.633, 0.934, 6.201], [2.467, 4.731, 1.081], [5.891, 8.262, 5.254], [6.666, 3.855, 4.169], [2.708, 7.429, 3.135], [9.353, 7.894, 5.173]], "Si": [[7.02, 9.839, 2.537], [7.528, 5.754, 8.412], [7.833, 9.842, 0.17], [9.255, 9.249, 4.24], [2.724, 3.97, 2.461], [5.495, 3.193, 1.433], [7.915, 2.774, 7.32], [2.086, 5.149, 10.54], [4.592, 5.894, 8.304], [4.693, 0.258, 1.644], [0.276, 0.826, 4.618], [2.585, 7.565, 9.57], [5.066, 3.988, 4.13], [10.807, 9.393, 10.106], [9.919, 6.431, 4.591], [10.806, 2.09, 7.052], [6.792, 10.876, 8.147], [2.063, 6.423, 4.275], [10.066, 4.844, 7.085], [9.587, 3.306, 4.789], [4.761, 3.203, 6.769], [5.923, 8.031, 6.887]]}}, "structure_relaxed_by_dft": {"cubic_cell_side_angstrom": 10.945, "positions_angstrom": {"B": [[6.764, 9.332, 5.352], [3.99, 5.65, 5.821], [9.741, 7.475, 2.297], [9.658, 3.167, 2.063], [5.497, 10.666, 9.923], [3.959, 1.08, 8.456], [8.798, 1.027, 1.526], [10.024, 5.597, 1.899], [2.392, 10.233, 9.525], [0.906, 3.313, 8.61], [2.247, 1.15, 2.739], [0.43, 7.309, 8.042], [0.562, 7.395, 0.5], [1.303, 0.833, 9.05], [5.667, 4.344, 10.022], [3.485, 7.509, 2.107], [7.492, 3.695, 3.055], [2.936, 7.323, 7.013], [9.386, 7.387, 9.223]], "N": [[4.244, 4.846, 7.023], [7.853, 0.052, 1.51], [2.773, 0.613, 9.082], [9.188, 2.373, 6.235], [4.428, 3.878, 2.587], [0.944, 10.45, 9.489], [9.728, 4.933, 5.393], [0.353, 3.728, 7.283], [2.914, 6.63, 5.754], [1.882, 7.543, 7.963], [8.484, 4.4, 7.86], [9.285, 6.269, 3.007], [6.001, 5.281, 9.089], [7.581, 9.698, 4.17], [0.453, 1.882, 8.666], [8.825, 3.369, 3.281], [9.726, 1.922, 1.439], [10.458, 6.814, 1.226], [4.409, 7.471, 7.581], [1.535, 6.747, 10.651], [8.365, 6.677, 9.518], [6.847, 10.135, 9.758], [5.142, 3.444, 10.766], [6.743, 9.645, 6.843], [1.622, 4.025, 9.511], [10.541, 8.096, 8.96], [5.167, 0.33, 8.651]], "O": [[0.544, 6.834, 4.468], [9.696, 8.768, 2.713], [0.598, 8.78, 0.468], [2.162, 4.894, 3.693], [3.527, 6.108, 9.6], [4.785, 10.69, 0.123], [4.707, 5.478, 4.688], [7.24, 8.735, 1.282], [10.152, 10.548, 4.546], [6.986, 3.746, 1.778], [4.445, 2.936, 5.186], [3.903, 2.21, 7.67], [5.42, 10.161, 2.657], [3.128, 0.404, 2.012], [9.307, 9.802, 10.514], [1.521, 0.458, 3.668], [10.863, 2.384, 4.296], [5.485, 1.62, 1.798], [6.939, 6.78, 7.235], [4.169, 7.607, 1.099], [2.089, 2.494, 2.534], [7.742, 1.261, 8.049], [3.079, 9.076, 9.814], [10.284, 4.317, 1.563], [6.357, 3.06, 6.937], [10.666, 6.332, 7.406], [0.634, 0.933, 6.215], [2.463, 4.735, 1.085], [5.894, 8.242, 5.233], [6.68, 3.854, 4.151], [2.701, 7.424, 3.139], [9.343, 7.89, 5.165]], "Si": [[7.006, 9.838, 2.537], [7.534, 5.757, 8.413], [7.817, 9.837, 0.17], [9.253, 9.244, 4.229], [2.735, 3.97, 2.462], [5.489, 3.191, 1.423], [7.906, 2.773, 7.318], [2.104, 5.129, 10.519], [4.595, 5.893, 8.312], [4.675, 0.247, 1.638], [0.286, 0.826, 4.63], [2.578, 7.558, 9.58], [5.081, 4.002, 4.126], [10.799, 9.393, 10.115], [9.899, 6.422, 4.582], [10.793, 2.092, 7.066], [6.778, 10.864, 8.139], [2.064, 6.413, 4.282], [10.065, 4.846, 7.081], [9.583, 3.304, 4.787], [4.751, 3.209, 6.767], [5.922, 8.014, 6.874]]}}, "notes_on_the_results": {"known_limit": "Over the 6 cells of amorphous Si₅₃B₄₇ oxynitride with 46% N, 9 of the 116 B atoms have only two neighbours. The learned potential's fast quench often leaves such atoms, so boron's coordination here, and the properties that depend on it, needn't be a real glass's."}, "run_times": ["melt and quench on the learned potential PET-MAD-S 1.6 (with VASP's single points, to correct its pressure), 6 runs (100 to 102 atoms): 6,771 to 7,018 s each on 4 vCPUs (AMD EPYC).", "r²SCAN+rVV10 relaxation in VASP, 6 runs (100 to 102 atoms): 207 to 466 s each on 16 vCPUs (AMD EPYC, Intel Xeon).", "r²SCAN response to a field in VASP, 4 runs (100 to 102 atoms): 981 to 1,314 s each on 16 vCPUs (AMD EPYC, Intel Xeon).", "r²SCAN+rVV10 force constants in VASP, 4 runs (100 to 102 atoms): 503 to 792 s each on 16 vCPUs (AMD EPYC).", "r²SCAN+rVV10 elastic constants in VASP, 6 runs (100 to 102 atoms): 505 to 975 s each on 16 vCPUs (AMD EPYC, Intel Xeon).", "HSE06 levels in VASP, 4 runs (100 to 102 atoms): 76 to 146 s each on 16 vCPUs (AMD EPYC, Intel Xeon).", "r²SCAN optical spectrum in VASP, 4 runs (100 to 102 atoms): 328 to 663 s each on 16 vCPUs (AMD EPYC, Intel Xeon)."]}